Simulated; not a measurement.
{"formula": "InSb2Se4Br", "space_group": "C2/m", "property": "relaxed structure and ground state", "method": {"name": "r²SCAN+D3", "program": "dft", "in_general": "The crystal is relaxed with density functional theory in a plane-wave PAW code, using r²SCAN+D3, with spin. That is r²SCAN, a meta-GGA functional, with the D3(BJ) correction for dispersion forces. DFT starts from a learned potential's guess (PET-MAD or PET-OMat) where that lies near the starting structure, and from the starting structure too where the guess goes far. A few collinear magnetic orders are tried wherever a moment survives, and the relaxation keeps the starting symmetry unless such an order lowers it. All this is at 0 K, for perfectly ordered crystals, without zero-point energy, spin–orbit coupling or a Hubbard U. D3 adds an attraction between pairs of atoms, whose strength goes by their elements and their numbers of neighbours. It is used with Becke–Johnson damping and without its three-body term. D4 has one, but its pair terms differ too, since they depend on charges and have other fitted numbers. In the binding between layers, chains or molecules, that difference outweighed the triples in about half of 38 crystals that we compared. For some elements the pairs' strength can change abruptly with the number of neighbours, which put steps of up to 75 meV per atom in the energies of their measured crystals as we scaled the cells. Such steps turned up with Cr, Mn, Fe, Co, Ni, Ge, Mo, Tc, Ru, Pd, In, Sn, W, Re, Tl and Pb, though seldom with some of them."}, "notes": ["The dispersion term of r²SCAN+D3 can change abruptly with an atom's number of neighbours. As we scaled measured crystals' cells, this put steps of up to 5 meV per atom in the energies of some with In. We didn't check this crystal or its elements' references for such a step. One could make its cell and energy wrong."], "values": {"volume_Å3_per_atom": 27.71, "density_g_per_cm3": 5.65, "formation_energy_eV_per_atom": -0.508, "band_gap_eV": 1.3, "least_direct_gap_eV": 1.38, "magnetic_order": "none"}, "structure": {"cell": {"a": 20.915, "b": 4.003, "c": 12.062, "beta": 118.57}, "sites": [["In", "4i", 0.1637, 0, 0.4395], ["Sb", "4i", 0.2037, 0, 0.093], ["Sb", "4i", 0.4522, 0, 0.2217], ["Se", "4i", 0.0381, 0, 0.2164], ["Se", "4i", 0.18, 0, 0.8598], ["Se", "4i", 0.2877, 0, 0.6554], ["Se", "4i", 0.4015, 0, 0.9769], ["Br", "4i", 0.3953, 0, 0.4675]], "relaxed_in": "r²SCAN+D3", "starting_structure": "a measured one from the Crystallography Open Database", "before_relaxation": {"space_group": "C2/m", "cell": {"a": 20.772, "b": 4.002, "c": 11.939, "beta": 118.14}, "sites": [["In", "4i", 0.1627, 0, 0.44], ["Sb", "4i", 0.2023, 0, 0.092], ["Sb", "4i", 0.4529, 0, 0.2226], ["Se", "4i", 0.0384, 0, 0.2147], ["Se", "4i", 0.1798, 0, 0.859], ["Se", "4i", 0.2879, 0, 0.6554], ["Se", "4i", 0.4028, 0, 0.9772], ["Br", "4i", 0.3956, 0, 0.4654]]}}, "measured": ["Measured at an unlisted temperature: a = 20.772 Å, b = 4.002 Å, c = 11.939 Å and β = 118.14° (Wang and Hwu, Chemistry of Materials, 2007; COD 4001461). The relaxed volume is 1.3% larger. In the measured cell, the relaxed fractional coordinates put every atom within 0.03 Å of its measured place."], "notes_on_the_results": {"notes": ["Relaxed InSb₂Se₄Br: space group C2/m, 16 atoms in the primitive cell, 27.71 Å³ per atom, 5.65 g/cm³", "Neighbours: In has 4 Se (1 at 2.66, 1 at 2.72 and 2 at 2.73 Å) and 2 Br at 2.85 Å [InSe₄Br₂ octahedron, angles 88 to 94°]. Sb1 has 5 Se (1 at 2.61, 2 at 2.79 and 2 at 2.99 Å) [SbSe₅ square pyramid; 2 more Se at 3.57 Å]. Sb2 has 5 Se (1 at 2.62, 2 at 2.71 and 2 at 3.16 Å). Se1 has 2 Sb at 2.71 Å and 1 In at 2.72 Å. Se2 has 5 Sb (1 at 2.61, 2 at 2.99 and 2 at 3.16 Å). Se3 has 3 In (1 at 2.66 and 2 at 2.73 Å). Se4 has 3 Sb (1 at 2.62 and 2 at 2.79 Å). Br has 2 In at 2.85 Å (89° apart). The shortest In–In distance is 3.76 Å.", "The strongest bonds, judged by their lengths, form layers, and the shortest contact between those is Se–Se at 3.45 Å.", "Formation energy: −0.508 eV per atom, from fcc In (space group Fm-3m, not its usual form), rhombohedral Sb (space group R-3m), trigonal Se (space group P3_121) and solid Br₂ (space group Cmce).", "Magnetism: no moments survive from a start with parallel spins.", "Band gap (r²SCAN+D3): 1.30 eV, indirect, from a point near k = (0.52, 0, 0.04) to a point near k = (0.67, 0, −0.5). At their nearest, the two edges' k-points lie 0.30 Å⁻¹ apart. The least direct gap is 1.38 eV, at a point near k = (0.52, 0, 0.04). Here k is in the reciprocal axes of the conventional cell."]}, "run_times": {"this_calculation": ["r²SCAN+D3 single point (16 atoms, 24 k-points, spin-polarised): 51 s on 4 vCPUs (Intel Xeon).", "r²SCAN+D3 relaxation, 2 runs (16 atoms): 11 s (24 k-points, 10 steps) and 13 s (81 k-points, 6 steps) on 16 vCPUs (AMD EPYC).", "r²SCAN+D3 single point with band energies, 2 runs (16 atoms, 24 k-points): 7 s (bands at 33 k-points) and 31 s (bands at 65 k-points) on 16 vCPUs.", "s-dftd3, D3 dispersion energies at several volumes (16 atoms): 1 s on 4 vCPUs (AMD EPYC).", "Together these used 20 vCPU-minutes."]}}